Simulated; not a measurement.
{"formula": "Sc2MnGa8", "space_group": "P4/mmm", "property": "magnetic moments under pressure", "method": {"name": "r²SCAN, from cells of slightly less and more volume with the shape and atoms relaxed, at 0 K", "program": "dft", "known_error": "In our tests of r²SCAN on three strongly magnetic metals, the net moment's fall with pressure was within 12% of the measured one in two of them, but three times too small in YFe₂, and in 29 crystals whose d ln m/d ln V was 1 or more, another meta-GGA found no magnetic order in half, and typically differed by a factor of two in the rest."}, "notes": ["The remaining notes are on the crystal's structure and ground state.", "r²SCAN can give a metal moments that are too large, or that the real one lacks, and can choose the wrong order."], "structure": {"cell": {"a": 4.085, "c": 11.018}, "sites": [["Sc", "2g", 0, 0, 0.3165], ["Mn", "1a", 0, 0, 0], ["Ga", "2e", 0, 0.5, 0.5], ["Ga", "2h", 0.5, 0.5, 0.3113], ["Ga", "4i", 0, 0.5, 0.1322]], "relaxed_in": "r²SCAN", "starting_structure": "a calculated one, made by putting other elements into a structure from the Materials Project or the Crystallography Open Database and relaxing it with the learned potential PET-OMat"}, "values": {"log_moment_slope_with_log_volume": 1.38, "hydrostatic_bulk_modulus_GPa": 81.8}, "ground_state": {"method": "r²SCAN", "program": "dft", "energy_above_hull_meV_per_atom": 8, "magnetic_order": "antiferromagnetic"}, "notes_on_the_results": {"notes": ["With 2% less and more volume (steps of 0.02 in ln V), and the shape and atoms relaxed, in the same magnetic order, the pressure changes by +1.73 and −1.54 GPa, which is a bulk modulus of 81.8 GPa. Each 1% of volume changes a by 0.36% and c by 0.29%.", "The integral of the spin density's size, which is 0.34 μB per atom, changes by −2.72% when squeezed and by +2.82% when stretched, so d ln m/d ln V is 1.38."]}, "run_times": {"this_property": ["r²SCAN relaxation in a fixed cell, 7 runs (22 atoms, 288 k-points, spin-polarised): from 32 s (2 steps) to 43 s (3 steps) on 16 vCPUs, summing to 4.4 min."]}}